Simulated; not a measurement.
{"formula": "BaMoON2", "space_group": "C222_1", "property": "relaxed structure and formation energy", "method": {"name": "r²SCAN", "program": "dft", "known_error": "On compounds other than oxides and halides in our tests, it missed measured formation enthalpies by 0.06 eV per atom and volumes by 1.6% on average. Its competing phases and elements may have used any of our builds. Put on one zero, their energies agreed within 0.13 meV per atom in nine of ten, but about one magnetic run in fifty ended in another state."}, "notes": ["A learned potential took the relaxation's first steps, and DFT finished it. No distortion of lower symmetry was looked for, except any that an order of spins or orbitals brings, so the crystal may be unstable against one.", "The hull is built from a list of measured and predicted phases of these elements, in the same method. Most of those were relaxed by a learned potential and then loosely by DFT, which in a few left the potential's cell as it was.", "In our tests the cohesive energies of 22 transition metals missed by 0.4 eV per atom on average, and a compound carries its elements' errors in proportion.", "A label such as Ba1 counts that element's sites, in the structure's order.", "The formation energy is relative to bcc Ba, bcc Mo, O₂ molecules and N₂ molecules.", "The gap in r²SCAN is typically 20 to 30% too narrow, by our tests."], "structure": {"cell": {"a": 5.992, "b": 10.04, "c": 14.326}, "sites": [["Ba", "4b", 0, 0.0014, 0.25], ["Ba", "8c", 0.0352, 0.3357, 0.396], ["Mo", "4a", 0.9272, 0, 0], ["Mo", "8c", 0.0476, 0.3251, 0.6452], ["O", "4b", 0, 0.5289, 0.25], ["O", "8c", 0.228, 0.2495, 0.7445], ["N", "8c", 0.0059, 0.1667, 0.581], ["N", "8c", 0.2416, 0.4214, 0.9179], ["N", "8c", 0.2457, 0.0904, 0.0817]], "relaxed_in": "r²SCAN", "before_relaxation": {"source": "a guess, made by putting other elements into another crystal's structure, and relaxing or resizing it with learned potentials", "space_group": "C222_1", "cell": {"a": 6.001, "b": 10.052, "c": 14.307}, "sites": [["Ba", "4b", 0, 0.0057, 0.25], ["Ba", "8c", 0.0355, 0.3388, 0.3957], ["Mo", "4a", 0.9261, 0, 0], ["Mo", "8c", 0.0472, 0.3214, 0.6456], ["O", "4b", 0, 0.5336, 0.25], ["O", "8c", 0.2288, 0.2451, 0.7448], ["N", "8c", 0.002, 0.1628, 0.5824], ["N", "8c", 0.2412, 0.417, 0.9201], ["N", "8c", 0.2463, 0.0942, 0.0807]]}}, "values": {"formation_energy_eV_per_atom": -1.466, "energy_above_hull_meV_per_atom": 0, "cohesive_energy_eV_per_atom": 5.48, "band_gap_eV": 1.22, "gap_is_direct": true, "least_direct_gap_eV": 1.22, "density_g_per_cm3": 6.41, "volume_Å3_per_atom": 14.36, "magnetic_order": "none", "dimensions_of_bonding": 3, "is_polar": false, "nearest_neighbours_Å": {"Mo–N": 1.76, "Mo–O": 1.94, "Ba–O": 2.73}, "neighbours": {"Ba1": "6 O (2 at 2.87, 2 at 2.99 and 2 at 3.01 Å) and 6 N (2 at 2.95 and 4 at 2.96 Å) [BaO₆N₆ anticuboctahedron]", "Ba2": "3 O (1 at 2.73 and 2 at 2.86 Å) and 9 N at 2.84 to 3.26 Å [BaO₃N₉ cuboctahedron]", "Mo1": "6 N (2 at 1.80, 2 at 2.08 and 2 at 2.42 Å, the nearest two 104° apart) [MoN₆ octahedron, uneven bonds, angles 76 to 104°]", "Mo2": "3 N (1 at 1.76, 1 at 1.85 and 1 at 2.18 Å) and 3 O (1 at 1.94, 1 at 2.12 and 1 at 2.41 Å) [MoN₃O₃ octahedron, uneven bonds, angles 70 to 105°]", "O1": "2 Mo at 2.12 Å (92° apart) and 4 Ba (2 at 2.86 and 2 at 3.01 Å)", "O2": "2 Mo at 1.94 and 2.41 Å (89° apart) and 4 Ba at 2.73 to 2.99 Å", "N1": "2 Mo at 1.85 and 2.08 Å (161° apart) and 4 Ba at 2.84 to 3.19 Å", "N2 and N3": "2 Mo (1 at 1.76 to 1.80 and 1 at 2.18 to 2.42 Å) (163 to 172° apart) and 4 Ba at 2.89 to 3.26 Å"}, "shortest_distances_of_other_pairs_Å": {"Mo–Mo": 3.06, "Ba–Mo": 3.39, "Ba–Ba": 3.86}, "lowest_mixture_of_other_formulas": [{"formula": "Ba2Mo2N5", "space_group": "C2/m", "share_of_atoms": 0.45, "formation_energy_eV_per_atom": -0.863, "structure_is_by_analogy": true}, {"formula": "Ba3Mo2O6N2", "space_group": "C2", "share_of_atoms": 0.433, "formation_energy_eV_per_atom": -2.366, "structure_is_from": "our own calculations"}, {"formula": "Mo5N6", "space_group": "P6_3/mcm", "share_of_atoms": 0.073, "formation_energy_eV_per_atom": -0.595, "structure_is_by_analogy": true}, {"formula": "N2", "space_group": "Pa-3", "share_of_atoms": 0.043, "formation_energy_eV_per_atom": -0.016, "structure_is_from": "the Materials Project"}], "energy_above_that_mixture_meV_per_atom": -8}, "notes_on_the_results": {"notes": ["Through its 6 O and 6 N, Ba1 shares faces with 6 Ba and 8 Mo, and corners with 12 Ba. Through its 3 O and 9 N, Ba2 shares faces with 7 Ba and 7 Mo, and corners with 9 Ba and 3 Mo. Through its 6 N, Mo1 shares faces with 8 Ba, and corners with 6 Mo (Mo–N–Mo 161 to 172°). Through its 3 O and 3 N, Mo2 shares faces with 7 Ba and 1 Mo, and corners with 3 Ba and 3 Mo (Mo–N–Mo 161 to 172°).", "Another structure of this formula, one from OQMD in space group P2_1/c, lies 7 meV per atom above the crystal.", "The relaxed crystal is itself among the listed phases, one built by analogy with a form of BaWON₂.", "No moments survive from a start with parallel spins.", "The band gap is direct, at Γ."]}, "run_times": {"relaxation_and_ground_state": ["The learned potential PET-MAD, first guess at the structure, which DFT may not use (30 atoms): 16 s on 4 vCPUs (AMD EPYC).", "r²SCAN single point (30 atoms, 24 k-points, spin-polarised): 47 s on 4 vCPUs (AMD EPYC).", "r²SCAN single point (30 atoms, 96 k-points): 21 s on 16 vCPUs (AMD EPYC).", "r²SCAN relaxation (30 atoms, 24 k-points, 9 steps): 23 s on 16 vCPUs (AMD EPYC).", "r²SCAN single point with band energies (30 atoms, 24 k-points, bands at 66 k-points): 33 s on 16 vCPUs (AMD EPYC).", "r²SCAN single point with band energies (30 atoms, 24 k-points, bands at 5 k-points): 30 s on 4 vCPUs (AMD EPYC).", "Together these used 27 vCPU-minutes."]}}